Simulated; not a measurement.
{"formula": "Tl3PrS3", "space_group": "P2_1/m", "property": "band gap", "method": {"name": "HSE06, without phonons or spin–orbit coupling, but for the values that name the coupling", "program": "our DFT code", "known_error": "In our tests on six semiconductors with 4f electrons in the core, HSE06's gap was narrower than the measured one, mostly an edge of absorption, by 0.35 eV on average and by up to 0.6."}, "notes": ["HSE06's band edges were sought on its k-mesh, at points where the ground state's bands lie at or near their edges, and where its own levels pointed to a narrower gap. So a place that symmetry doesn't fix is usually taken from those bands, and is only rough.", "Real 4f levels can lie within the gap, and absorb light below it.", "Coordinates of k are in the reciprocal axes of the conventional cell.", "The remaining notes are on the crystal's structure and ground state.", "Pr is calculated as trivalent, with its 4f electrons held in the core, so their moment and levels are left out. Its PAW file is pslibrary's, regenerated with an added f projector that was set by agreement with VASP.", "The ground state's values with spin–orbit coupling are our DFT code's without it, plus the changes that VASP finds in r²SCAN, since our DFT code can't add it with our PAW files that hold 4f electrons in the core."], "structure": {"cell": {"a": 8.644, "b": 4.166, "c": 11.906, "beta": 98.4}, "sites": [["Tl", "2e", 0.1019, 0.25, 0.3531], ["Tl", "2e", 0.1863, 0.25, 0.8531], ["Tl", "2e", 0.6661, 0.25, 0.8866], ["Pr", "2e", 0.6113, 0.25, 0.382], ["S", "2e", 0.1628, 0.25, 0.603], ["S", "2e", 0.5751, 0.25, 0.1424], ["S", "2e", 0.6186, 0.25, 0.6235]], "relaxed_in": "r²SCAN+rVV10", "starting_structure": "a calculated one from the Alexandria database"}, "values": {"band_gap_eV": 1.76, "gap_type": "indirect", "valence_top_at": "zone-boundary point k = (0.5, 0, −0.5)", "conduction_bottom_at": "near k = (0, 0.46, 0)", "least_direct_gap_eV": 2.09, "least_direct_gap_at": "Γ", "band_gap_with_spin_orbit_eV": 1.67, "least_direct_gap_with_spin_orbit_eV": 2.02}, "ground_state": {"method": "r²SCAN+rVV10", "program": "our DFT code", "energy_above_hull_meV_per_atom": 3, "band_gap_eV": 1.43, "band_gap_with_spin_orbit_eV": 1.34, "magnetic_order_without_4f_moments": "none"}, "notes_on_the_results": {"notes": ["The gap with spin–orbit coupling is HSE06's, less the 0.09 eV that the coupling takes from the gap in VASP's r²SCAN on this structure. That is only an estimate. The least direct gap with it is estimated in the same way. The coupling can't be added in our DFT code, since our PAW files with 4f electrons in the core are only scalar-relativistic."]}, "run_times": {"this_property": ["Our DFT code, HSE06 single point with band energies (14 atoms, 40 k-points, bands at 5 k-points): 2.6 min on 32 vCPUs (Intel Xeon)."]}}